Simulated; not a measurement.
{"formula": "HfRhAl", "space_group": "Pnma", "property": "Bader charges", "method": {"name": "r²SCAN, with Bader's analysis of the density", "program": "our DFT code", "known_error": "In our tests on over 100 crystals, our DFT code's and VASP's mean charges of an element differed by 0.01 e in the median, and by about 0.3 e at most, in perchlorates, where our DFT code's match a calculation with all the electrons."}, "notes": ["A Bader charge is not an oxidation state: in a salt it's usually smaller, and in an alloy it also counts how the atoms share the space.", "Our own script averages the atoms' charges, and gives any maximum of the density on a bond between two like atoms of a non-metal or metalloid to those atoms.", "Electrons between the atoms, as in an electride, count as an atom's unless the density has a maximum there.", "The values leave out spin–orbit coupling."], "structure": {"cell": {"a": 6.316, "b": 4.285, "c": 7.465}, "sites": [["Hf", "4c", 0.0254, 0.25, 0.1807], ["Rh", "4c", 0.2473, 0.25, 0.8887], ["Al", "4c", 0.1432, 0.25, 0.5621]], "relaxed_in": "r²SCAN", "starting_structure": "a calculated one from the Open Quantum Materials Database"}, "values": {"mean_charges_e": {"Hf": 1.6, "Rh": -3.1, "Al": 1.5}, "mean_basin_volumes_Å3": {"Hf": 14.2, "Rh": 28.1, "Al": 8.2}}, "ground_state": {"method": "r²SCAN", "program": "our DFT code", "energy_above_hull_meV_per_atom": 0, "magnetic_order": "none"}, "run_times": {"this_property": ["Our DFT code, r²SCAN single point with Bader charges (12 atoms, 432 k-points): 78 s on 4 vCPUs (Intel Xeon)."]}}